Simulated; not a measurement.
{"formula": "CuGaTiTe3", "space_group": "P2_1/m", "property": "orbital make-up of the electronic states", "method": {"name": "r²SCAN+rVV10, with Löwdin's projections of the states", "program": "our DFT code", "known_error": "In our tests on 61 crystals, our DFT code and VASP agreed within 0.05 eV on a centre and 1 point on a share nine times in ten, but another choice of orbitals often changes a share by 10 to 60% of itself, and typically moves a centre by 0.1 eV, or by 0.3 for an early metal's d and 0.7 for a metal's p."}, "notes": ["Our DFT code projects the states on free atoms' orbitals, made orthogonal by Löwdin's method, and our own script averages over energy, so counts and shares are approximate.", "A shell's centre is the mean energy of the middle 80% of its filled states, over all its element's atoms, and its marks are the means around their 10% and 90% points. Its count includes its share of the bonds, so a formally empty shell has one too.", "Energies are from the Fermi level, and states are counted down to −12 eV, or −17 for Ga 4s, Ga 4p, Ti 3d, Te 5s and Te 5p. A shell may have gaps between its marks, so its centre is a mean and needn't be a level. Weight in a distant band can pull a mark far out, and the centre too.", "Densities of states are of both spins, and are converged to about 5%, except beside narrow peaks and in dips. Those at the Fermi level are averaged over about 0.1 eV, so beside a steep edge they take in its tail.", "The rest of the states lies in shells that aren't named, such as most elements' outer s, or in no orbital, as between the atoms. Most metals' empty p shells aren't projected on, so their neighbours' counts and shares take in part of that weight.", "These states are calculated without spin–orbit coupling, which would split Te 5p.", "The remaining notes are on the crystal's structure and ground state.", "r²SCAN+rVV10 puts Cu's and Ag's filled d levels too high, so such a compound's gap is typically 0.6 to 1.1 eV too narrow, and can close."], "structure": {"cell": {"a": 8.272, "b": 3.919, "c": 9.573, "beta": 107.98}, "sites": [["Cu", "2e", 0.0793, 0.25, 0.0908], ["Ga", "2e", 0.2401, 0.25, 0.7546], ["Ti", "2e", 0.7036, 0.25, 0.6802], ["Te", "2e", 0.0781, 0.25, 0.3585], ["Te", "2e", 0.5552, 0.25, 0.3656], ["Te", "2e", 0.7428, 0.25, 0.9696]], "relaxed_in": "r²SCAN+rVV10", "starting_structure": "a calculated one from the Alexandria database"}, "values": {"filled_shells": {"Cu 3d": {"electrons_per_atom": 9.8, "centre_eV": -3.24, "lower_mark_eV": -4.3, "upper_mark_eV": -2.0}, "Ga 4s": {"electrons_per_atom": 1.8, "centre_eV": -4.87, "lower_mark_eV": -7.5, "upper_mark_eV": -1.3}, "Ga 4p": {"electrons_per_atom": 1.3, "centre_eV": null, "lower_mark_eV": null, "upper_mark_eV": -1.7}, "Ti 3d": {"electrons_per_atom": 2.8, "centre_eV": -2.47, "lower_mark_eV": -6.0, "upper_mark_eV": -0.8}, "Te 5s": {"electrons_per_atom": 1.8, "centre_eV": -11.83, "lower_mark_eV": -12.6, "upper_mark_eV": -8.3}, "Te 5p": {"electrons_per_atom": 4.4, "centre_eV": -3.38, "lower_mark_eV": -5.8, "upper_mark_eV": -1.3}}, "states_at_the_fermi_level_per_eV_per_atom": 0.1, "mean_states_per_eV_per_atom_in_ranges_from_the_fermi_level": {"−1.5 to 0 eV": 0.38, "−0.3 to 0 eV": 0.077, "0 to 0.3 eV": 0.47, "0 to 1.5 eV": 0.8}, "shares_at_the_fermi_level_percent": {"Ti 3d": 72, "Te 5p": 14, "Ga 4s": 3, "Ga 4p": 3, "Cu 3d": 2, "Te 5s": 1, "the rest": 5}, "states_at_the_fermi_level_per_eV_per_atom_of_its_element": {"Cu 3d": 0.01, "Ga 4s": 0.021, "Ga 4p": 0.02, "Ti 3d": 0.44, "Te 5s": 0.002, "Te 5p": 0.029}}, "ground_state": {"method": "r²SCAN+rVV10", "program": "our DFT code", "energy_above_hull_meV_per_atom": 127, "magnetic_order": "none"}, "notes_on_the_results": {"notes": ["Part of Ga 4p lies far down, among the s bands, which pull its lower mark down to −12.1 eV, and can pull its centre too, which comes out at −5.34 eV, so neither is given as a value.", "Within 1.5 eV of the Fermi level the density of states, per eV and atom and averaged over about 0.1 eV, is highest (1.16) at +0.90 eV. Within 1.5 eV of the Fermi level it is lowest (0.069) at −0.10 eV."]}, "run_times": {"this_property": ["Our DFT code, r²SCAN+rVV10 single point with density of states (12 atoms, 180 k-points, 1,224-point k-mesh for the density of states): 73 s on 16 vCPUs (AMD EPYC)."]}}